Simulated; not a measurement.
{"formula": "MnAuSb", "space_group": "F-43m", "property": "surface energy and work function", "of": {"face": "(1 1 1)", "terminations": ["Mn, with Au at 0.93 Å beneath it as cut", "Sb, with Au at 0.93 Å beneath it as cut"]}, "method": {"name": "r²SCAN on a slab", "program": "dft", "known_error": "In our r²SCAN tests on four faces of Fe and Ni, work functions were 0.25 to 1.0 eV too low, and Fe's mean surface energy matched measurement; other magnets' are untested."}, "notes": ["The slab was started in the crystal's magnetic order, and no other was tried at the face.", "The surface stress is rough: in our test on one face of a metal, it went from 0.8 to 1.9 N/m with the mesh and the thickness.", "The moments are sizes, for each element's outermost atoms, however deep those lie. Each is within a sphere whose radius is about 0.4 of its atom's shortest bond, so a change in that bond at the face changes the value by that alone.", "The cut breaks 16.8 Mn–Sb (3.19 to 3.24 Å), 5.6 Au–Sb (2.78 Å) and 5.6 Mn–Au (2.78 Å) bonds per nm², for the two new faces together.", "The slab's two sides differ, so its energy and stress are their means, and any pair of numbers is in the order of the terminations.", "The slab is bare and stoichiometric. A learned potential (PET-OMat) chose its cut and starting positions, from which r²SCAN relaxed it, with its middle held. A reconstruction may have been missed, and no other thickness was tried.", "The values leave out spin–orbit coupling.", "The remaining notes are on the crystal's structure and ground state.", "r²SCAN can give a metal moments that are too large, or that the real one lacks, and can choose the wrong order.", "r²SCAN's large moments on Mn made several metals' volumes over 5% too large in our tests."], "caution": "The crystal's structure or ground state is in some doubt; see the notes after the results.", "values": {"mean_surface_energy_J_per_m2": 0.8, "work_function_eV": [3.94, 5.04], "mean_tensile_surface_stress_averaged_over_directions_N_per_m": 1.0, "outer_atoms_move_out_from_slab_middle_A": [{"Mn": -0.27}, {"Sb": 0.02}], "moment_within_spheres_of_topmost_atoms_μB": [{"Mn": 4.31}, {"Mn": 4.33}], "their_moment_within_spheres_in_the_crystal_μB": [{"Mn": 4.35}, {"Mn": 4.35}]}, "structure": {"cell": {"a": 6.415}, "sites": [["Mn", "4a", 0, 0, 0], ["Au", "4c", 0.25, 0.25, 0.25], ["Sb", "4b", 0.5, 0.5, 0.5]], "relaxed_in": "r²SCAN", "starting_structure": "a measured one from the Crystallography Open Database", "slab": {"atoms": 36, "thickness_A": 11.1, "surface_cell": {"a": 7.89, "b": 9.03, "gamma": 90.0}}}, "ground_state": {"method": "r²SCAN", "program": "dft", "energy_above_hull_meV_per_atom": 35, "magnetic_order": "antiferromagnetic"}, "notes_on_the_results": {"notes": ["The remaining notes are on the crystal's structure and ground state.", "In its magnetic order, a distortion strains the crystal by up to 0.9%, which is averaged out in the structure that is given."]}, "run_times": {"this_property": ["The learned potential PET-OMat, first guess at the structure, which DFT may not use (12 atoms): 10 s on 4 vCPUs (AMD EPYC).", "The learned potential PET-OMat, screening and relaxations of candidate slabs, 4 runs (at most 96 atoms): from 47 s (1 face) to 3.2 min (8 faces) on 16 vCPUs (AMD EPYC), summing to 6.8 min.", "r²SCAN relaxation in a fixed cell, 3 runs (spin-polarised, cell with vacuum): from 1.9 min (24 atoms, 36 k-points, 7 steps) to 3.3 min (36 atoms, 20 k-points, 7 steps) on 16 vCPUs (AMD EPYC), summing to 7.8 min.", "r²SCAN single point, 6 runs (spin-polarised): from 73 s (12 atoms, 735 k-points) to 1.8 min (36 atoms, 49 k-points, cell with vacuum) on 16 vCPUs (AMD EPYC), summing to 8.6 min.", "r²SCAN single point with band energies (36 atoms, 49 k-points, bands at 20 k-points, spin-polarised, cell with vacuum): 3.9 min on 16 vCPUs (AMD EPYC).", "Together these used 7.2 vCPU-hours.", "These runs were for 3 cuts of its faces together."]}}